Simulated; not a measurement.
{"fragment": "SiH2I", "formula": "SiH2I", "face": "TaSi₂(10-12)", "about": "Part of a network of reactions for the thermal atomic layer deposition of TaSi2 on itself. The slab was cut from the crystal at rev-vdW-DF2's lattice (a = 4.800, c = 6.586 Å), and is 7.6 Å thick, with its lowest 52% of atoms held and Si outermost. In rev-vdW-DF2 it had the lowest surface energy of 24 endings of 6 low-index faces that aren't polar, each in its smallest cell, at chemical potentials midway between those of the film's equilibria with its two neighbouring solids. In rev-vdW-DF2's tests of this slab with Cl, CO and an adatom, a finer k-mesh than the energies' moved an energy of adsorption by up to 0.009 eV (0.6%), a wider cell (where the site was the same) by 0.01 eV (0.7%), and more held layers by 0.06 eV (3.8%), where the percentages are of those energies' mean size.", "method": "Plane-wave PAW DFT. rev-vdW-DF2 made the structures and vibrations, from starts that learned potentials proposed, and r²SCAN+rVV10, optB88-vdW and RPBE are single points on those structures. optB88-vdW is close kin to rev-vdW-DF2, so their agreement shows little, and RPBE has no dispersion, so it binds large fragments too weakly. A star marks what is adsorbed. Each fragment is alone in its cell on a clean face, where a film that grows is crowded and rough. Energies are electronic, with no zero-point energy unless they say so. The slab is Ta27Si60, with its lowest 45 atoms held, in a cell of 1.53 nm² by 25 Å, with a dipole correction. Its k-mesh is 2×2 shifted for structures and 3×3 shifted for energies, which are extrapolated from a Gaussian smearing of 0.2 eV. Each energy had a search for lower electronic states. rev-vdW-DF2's also tested for a magnet, and the other methods have spin only where it found one. Free molecules and solids were relaxed in rev-vdW-DF2 too, in cells and meshes of their own, and each method has one cutoff for them and the slab. Atoms count as bonded within 1.22 times the sum of their covalent radii plus 0.1 Å, and hollows of different stacking aren't told apart. Wavenumbers are with the slab held still, so by the reduced mass the stretch of a bond to one of its atoms is too low, by up to about half where that atom is much the lighter.", "search": "The learned potential PET-MAD relaxed 40 starts, which were made by docking it at random sites. It then tried 16 changes to the lowest. Another learned potential relaxed 96 more starts. DFT relaxed 5 of the proposed structures.", "known_errors": ["Against 9 binding energies of H, O and small molecules on Ru, Rh and Ir, derived from measurements, the mean absolute error was 0.33 eV (29% of the mean size) in rev-vdW-DF2, 0.49 (43%) in r²SCAN+rVV10, 0.33 (29%) in optB88-vdW and 0.29 (25%) in RPBE. In rev-vdW-DF2, all of them were too strong. RPBE's error is mostly that of NH₃ and two alkanes, which it binds too weakly or not at all. In rev-vdW-DF2, 7 differences between them of over 0.2 eV (0.61 on average) were 25% off, and 100% had the right sign. So rev-vdW-DF2 missed our pass mark (0.2 eV and 25%, with differences under 50% off and 85% right in sign). Trends between faces are barely tested. No measured case had a halogen, a precursor or a large ligand, or was on Mo or a compound.", "A random 75 early fragments were searched again, about three times as hard and from another seed. In rev-vdW-DF2 that found a state over 0.1 eV lower (3% of a mean formation energy) in 6 of them, by at most 0.8 eV. The larger ones among them had had about 50 to 65 starts on PET-MAD, where later ones have 112."], "first_starts_that_became_something_else_on_PET-MAD": {"SiH2* + I*": 9}, "formation_energy_eV": {"reaction": "SiH4(g) + HI(g) → SiH2I* + 1.5 H2(g)", "rev-vdW-DF2": -1.77, "r²SCAN+rVV10": -1.87, "optB88-vdW": -1.74, "RPBE": -0.98, "range": "0.89 eV, 56% of their mean size (0.13 eV without RPBE)", "signs": "agree"}, "in_rev-vdW-DF2": {"bonded": "Si to 1 Si and 1 Ta; H to 1 Ta", "bonds_to_the_slab_Å": {"Si1–Si(s)": [2.32], "Si1–Ta(s)": [2.84], "H3–Ta(s)": [2.0]}, "own_bonds_Å": {"Si1–H2": 1.49, "Si1–H3": 1.6, "Si1–I4": 2.5}, "bader_charge_e": -0.32, "bader_charges_e": {"Si1": 1.41, "H2": -0.61, "H3": -0.64, "I4": -0.48}, "work_function_eV": {"clean": 4.94, "with_it": 4.9}, "d_band_centre_of_the_bonded_atoms_when_clean_eV": 0.61, "largest_move_of_a_slab_atom_Å": 0.17, "wavenumbers_cm-1": "26 36 68 187 249 354 461 651 677 1208 1455 2158", "poses_and_their_eV_above_it_on_the_structures_mesh": [["Si to 1 Si and 1 Ta; H to 1 Ta", 0.0], ["Si to 1 Si and 1 Ta; H to 1 Ta", 0.09], ["Si to 1 Si and 1 Ta; H to 1 Ta", 0.15], ["Si to 1 Si and 1 Ta; H to 1 Ta", 0.18], ["Si to 1 Si and 1 Ta; H to 1 Ta", 0.32]], "structure_Å": "Si1 0.00 0.00 1.37; H2 1.00 -0.47 2.37; H3 -0.64 -1.35 0.78; I4 -1.95 0.83 2.69; Ta(s) -0.16 -1.28 -1.16; Si(s) 0.74 1.34 -0.37"}, "run_times": ["a search for a fragment's poses with the learned potential PET-MAD (91 atoms): 237 s on 16 vCPUs (AMD EPYC).", "relaxations with a learned potential, and not DFT (91 atoms): 12 s on one shared H100.", "rev-vdW-DF2 relaxation of a slab, 6 runs (87 to 91 atoms): 36 to 225 s each on 16 vCPUs (AMD EPYC).", "rev-vdW-DF2 single point on a slab, with a search for lower electronic states, 3 runs (87 to 91 atoms): 24 to 425 s each on 16 vCPUs (AMD EPYC).", "r²SCAN+rVV10 single point on a slab, with a search for lower electronic states, 2 runs (87 to 91 atoms): 135 to 167 s each on 16 vCPUs (AMD EPYC).", "optB88-vdW single point on a slab, with a search for lower electronic states, 2 runs (87 to 91 atoms): 43 to 104 s each on 16 vCPUs (AMD EPYC).", "RPBE single point on a slab, with a search for lower electronic states, 2 runs (87 to 91 atoms): 48 to 89 s each on 16 vCPUs (AMD EPYC).", "rev-vdW-DF2 force constants of an adsorbate by finite differences in the DFT code (91 atoms): 519 s on 16 vCPUs (AMD EPYC)."]}